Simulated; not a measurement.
{"formula": "Pb2MnF11", "space_group": "Ibam", "property": "magnetic ground state among collinear orders", "method": {"name": "r²SCAN", "program": "dft", "known_error": "On insulators without a U in our tests, it told rightly whether a magnet has a net moment or is an antiferromagnet in 124 of 135, missed measured ordered moments by 0.4 μB on average, and gave an order to 9 of 22 that really have none. Its competing phases and elements may have used any of our builds. Put on one zero, their energies agreed within 0.13 meV per atom in nine of ten, but about one magnetic run in fifty ended in another state."}, "notes": ["The moments are spins alone, and a site's is that within a sphere whose radius is about 0.4 of its atom's shortest bond.", "A label such as F3 counts that element's sites, in the structure's order.", "The values with spin–orbit coupling rest on a further run, with no atom moved and the spins started along c. All the others leave it out."], "caution": "Some of these results are doubtful; see the notes after them.", "values": {"magnetic_order": "antiferromagnetic", "kind_of_order_is_decided_in_this_method": true, "net_moment_μB_per_formula_unit": 0.0, "site_moments_μB": {"Mn": [3.19, -3.19], "F3": [0.03, -0.03]}, "with_spin_orbit": {"sizes_of_spin_moments_μB": {"Mn": 3.19}}, "without_it_on_the_same_k_points": {"sizes_of_spin_moments_μB": {"Mn": 3.19}}, "list_of_orders": [{"order": "spins opposed in all of the Mn–Mn pairs at 5.04 Å and none at 6.43 Å", "energy_meV_per_magnetic_atom": -0.8}, {"order": "spins opposed in all of the Mn–Mn pairs at 5.04 Å and half at 6.43 Å", "energy_meV_per_magnetic_atom": -0.7}, {"order": "the ground state's order (spins opposed in all of the Mn–Mn pairs at 5.04 Å and all at 6.43 Å)", "energy_meV_per_magnetic_atom": -0.6}, {"order": "spins opposed in half of the Mn–Mn pairs at 5.04 Å and half at 6.43 Å", "energy_meV_per_magnetic_atom": -0.2}, {"order": "parallel spins", "energy_meV_per_magnetic_atom": 0}]}, "structure": {"cell": {"a": 7.971, "b": 10.098, "c": 10.088}, "sites": [["Pb", "8j", 0.1053, 0.3065, 0], ["Mn", "4a", 0, 0, 0.25], ["F", "4d", 0.5, 0, 0], ["F", "8j", 0.159, 0.7042, 0], ["F", "16k", 0.0484, 0.1258, 0.1259], ["F", "16k", 0.1973, 0.3753, 0.1729]], "relaxed_in": "r²SCAN", "starting_structure": "a calculated one from the Alexandria database"}, "ground_state": {"method": "r²SCAN", "program": "dft", "energy_above_hull_meV_per_atom": 165}, "notes_on_the_results": {"notes": ["By their coarse meshes of k-points, the list's energies can be several meV off.", "Spins are opposed in all of the Mn–Mn pairs at 5.04 Å and in all at 6.43 Å. The spins form alternating (011) layers, 3.6 Å apart.", "This is the lowest state found from seven collinear starts. The list's distances and energies, per Mn, are from rougher runs with fewer k-points, on the structure relaxed from parallel spins. With the full k-points, and relaxed only where that promised a gain, this state lies 0.6 meV per Mn below parallel spins. Relaxing this order promised next to no gain, so its structure is the one to which the parallel start relaxed. The order that is lowest in the list has no final run to set against this one, so the pattern of the opposed spins is in doubt. The list leaves out further states, from +0.2 up.", "Without a U, the gap in r²SCAN of a compound with moments on an open d shell can be several times too narrow."]}}